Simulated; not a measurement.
{"formula": "HfFeSb", "space_group": "P-62m", "property": "magnetic moments under pressure", "method": {"name": "r²SCAN, from cells of slightly less and more volume with the shape and atoms relaxed, at 0 K", "program": "dft", "known_error": "In our tests of r²SCAN on three strongly magnetic metals, the net moment's fall with pressure was within 12% of the measured one in two of them, but three times too small in YFe₂, and in 29 crystals whose d ln m/d ln V was 1 or more, another meta-GGA found no magnetic order in half, and typically differed by a factor of two in the rest."}, "notes": ["The values leave out spin–orbit coupling.", "The remaining notes are on the crystal's structure and ground state.", "r²SCAN puts the magnetic metals Cr, Fe and Co too low in energy beside many of their compounds, so one that has been made can seem unstable, most of all where that element is among its competing phases.", "r²SCAN can give a metal moments that are too large, or that the real one lacks, and can choose the wrong order."], "caution": "Some of these results are doubtful; see the notes after them.", "structure": {"cell": {"a": 7.003, "c": 3.849}, "sites": [["Hf", "3f", 0.4079, 0, 0], ["Fe", "3g", 0.7431, 0, 0.5], ["Sb", "1a", 0, 0, 0], ["Sb", "2d", "1/3", "2/3", 0.5]], "relaxed_in": "r²SCAN", "starting_structure": "a guess, made by putting other elements into a known structure and scaling its cell"}, "values": {"log_moment_slope_with_log_volume": 1.3, "hydrostatic_bulk_modulus_GPa": 127}, "ground_state": {"method": "r²SCAN", "program": "dft", "energy_above_hull_meV_per_atom": 153, "magnetic_order": "antiferromagnetic"}, "notes_on_the_results": {"notes": ["With 2% less and more volume (steps of 0.02 in ln V), and the shape and atoms relaxed, in the same magnetic order, the pressure changes by +2.66 and −2.41 GPa, which is a bulk modulus of 127 GPa. Each 1% of volume changes a by 0.38% and c by 0.23%.", "The integral of the spin density's size, which is 0.96 μB per atom, changes by −2.62% when squeezed and by +2.59% when stretched, so d ln m/d ln V is 1.30.", "Its elastic constants didn't settle whether the structure is mechanically stable, and these results are for it with its symmetry kept.", "The remaining notes are on the crystal's structure and ground state.", "Another structure of this formula, one from OQMD in space group F-43m, lies 71 meV per atom below the crystal.", "A non-collinear magnetic order, of which none was calculated, is likely to be lower.", "In its magnetic order, a distortion strains the crystal by up to 0.3% and shifts atoms by up to 0.05 Å, which is averaged out in the structure that is given."]}, "run_times": {"this_property": ["r²SCAN relaxation in a fixed cell, 6 runs (18 atoms, 270 k-points, spin-polarised): from 47 s (3 steps) to 4.4 min (5 steps) on 16 vCPUs, summing to 9.8 min."]}}